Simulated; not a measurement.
{"material": "amorphous Mg₃₆Al₃₃Si₃₁ oxide", "family": "silicate glasses and oxynitrides", "design": {"base": "Si", "second": "Al", "second_percent": 33, "third": "Mg", "third_percent": 36, "fourth": null, "fourth_percent": 0, "nitrogen": 0}, "nominal_atomic_percent": {"Al": 13.33, "Mg": 14.55, "O": 59.6, "Si": 12.53}, "method": "One cell of this glass, which learned potentials quenched from the melt and DFT then relaxed. One cell's values scatter about the glass's. Springs kept the hot anions from pairing. So fast a quench leaves more disorder than a real glass has, and the composition may really crystallise or unmix. VASP then calculated the cells in r²SCAN+rVV10 at one k-point, without spin. A cell counts as relaxed if no force is over 0.15 eV/Å. A learned potential proposes how the ions follow a strain or a field, and directions in which it slides are pinned. That can leave one cell's modulus a fifth too high. The moduli are Voigt's averages, an upper bound. Neighbours are counted within 1.32 times the cation's usual distance to its three nearest anions, and their means are over the cations. The mean bond length averages each kind of bond's median. The formation energy is from the elements' crystals and molecules, whose runs had their own cutoff and k-meshes, with no correction. The electrons' responses are plain r²SCAN's. The spectrum is of independent electrons on a finer mesh, with the empty bands raised by HSE06's shift. Tauc's line is fitted where α is 30,000 to 200,000 per cm, and no gap is given where it ends well below the cells' lowest transitions. The index is at 633 nm, from ε∞ in a finite field, with that spectrum's dispersion.", "check_against_measurements": {"summary": "Against measurements on dense films and bulk glasses of oxides and oxynitrides, this method's mean error, and its root-mean-square error in a change, were: density 1% low and 5% (45 cases); Young's modulus 18% low and 21% (29 cases); index 1% high and 3% (34 cases); dielectric constant κ 3% low and 37% (76 cases); Tauc gap 13% low and 23% (31 cases, and 1 with no value). Over amorphous materials of all sorts, they were 1% high and 2% for 50 bond lengths, and 1% high and 13% for 53 coordination numbers. No formation energy or thermal conductivity was compared.", "properties": {"density": {"bar": "met", "least_change_taken_as_resolved": "12%"}, "Young's modulus": {"bar": "missed, with an error in a change of 21% (23% among films), against a bar of 11% and 64% for predicting no change", "least_change_taken_as_resolved": "26%"}, "refractive index": {"bar": "missed, with an error in a change of 4.1% among films, against a bar of 3.5% and 19% for predicting no change", "least_change_taken_as_resolved": "7%"}, "dielectric constant κ": {"bar": "missed, with an error in a change of 37% (45% among films), against a bar of 15% and 90% for predicting no change", "least_change_taken_as_resolved": "57%"}, "Tauc gap": {"bar": "missed, with an error in a change of 23%, against a bar of 9% and 39% for predicting no change", "least_change_taken_as_resolved": "26%"}, "mean bond length": {"bar": "missed, with an error in a change of 2.7% among films, against a bar of 2% and 22% for predicting no change", "least_change_taken_as_resolved": "4%"}, "mean coordination number": {"bar": "missed, with an error in a change of 13% (15% among films), against a bar of 10% and 69% for predicting no change", "least_change_taken_as_resolved": "17%"}}}, "atoms_in_the_cell": {"Al": 14, "Mg": 15, "O": 62, "Si": 13}, "density_g_per_cm3": 2.844, "youngs_modulus_gpa": 105.933, "mean_coordination": 4.286, "mean_bond_length_angstrom": 1.82, "formation_energy_ev_per_atom": -3.06, "static_dielectric_constant": 7.92, "refractive_index": 1.611, "tauc_gap_ev": 5.572, "bulk_modulus_gpa": 83.005, "shear_modulus_gpa": 41.146, "electronic_dielectric_constant": 2.559, "hse06_gap_between_levels_at_gamma_ev": 5.405, "failures": [], "structure_from_the_learned_potential": {"cubic_cell_side_angstrom": 10.719, "positions_angstrom": {"Al": [[3.911, 8.433, 4.883], [4.007, 4.245, 8.732], [8.08, 0.757, 5.649], [6.969, 3.892, 0.95], [3.664, 5.774, 1.048], [2.888, 1.401, 7.87], [2.574, 2.708, 5.156], [0.696, 8.619, 3.908], [7.555, 1.913, 2.913], [10.06, 10.613, 2.104], [8.182, 1.673, 10.658], [5.052, 8.122, 7.896], [5.373, 0.024, 6.633], [7.796, 6.757, 8.075]], "Mg": [[3.874, 9.354, 1.373], [2.163, 3.576, 10.512], [7.898, 10.001, 8.287], [8.078, 9.497, 0.666], [9.01, 3.58, 5.616], [5.601, 0.994, 9.762], [2.148, 8.214, 7.135], [10.461, 6.29, 5.545], [2.013, 0.182, 4.396], [5.936, 2.994, 5.331], [0.554, 0.19, 10.311], [4.579, 2.968, 2.629], [0.533, 8.059, 0.436], [6.326, 7.857, 2.527], [10.178, 5.001, 8.672]], "O": [[7.498, 7.485, 4.072], [6.064, 7.128, 9.044], [4.179, 3.03, 4.565], [2.796, 2.713, 1.492], [2.501, 1.214, 6.145], [0.675, 5.69, 3.964], [4.657, 7.416, 3.615], [4.115, 7.868, 6.461], [8.619, 8.261, 8.709], [3.496, 8.672, 8.658], [0.293, 4.1, 10.218], [4.424, 5.039, 2.5], [8.596, 1.068, 1.701], [9.631, 6.516, 7.395], [1.643, 2.054, 3.793], [7.114, 7.833, 0.72], [8.723, 5.386, 5.033], [3.461, 10.648, 2.969], [10.062, 9.668, 0.54], [0.749, 7.774, 2.383], [0.432, 8.883, 7.828], [8.47, 2.006, 4.466], [8.688, 9.348, 2.699], [9.979, 8.06, 4.761], [4.334, 10.421, 10.497], [9.968, 3.254, 7.413], [6.142, 9.472, 7.564], [0.743, 0.965, 1.435], [6.331, 5.379, 0.386], [0.25, 3.375, 2.033], [3.676, 5.331, 7.454], [4.866, 10.013, 4.982], [6.015, 5.359, 4.591], [2.846, 2.898, 8.767], [5.655, 9.602, 2.361], [0.305, 10.283, 3.578], [8.698, 3.568, 0.573], [6.472, 2.324, 0.295], [5.895, 1.266, 3.314], [5.622, 3.674, 8.612], [4.594, 7.292, 0.714], [4.547, 0.841, 7.942], [1.998, 5.805, 1.492], [7.466, 0.11, 10.008], [3.638, 4.846, 10.324], [2.184, 8.859, 4.868], [7.977, 5.104, 8.732], [10.122, 5.691, 1.532], [2.147, 9.203, 0.184], [9.885, 1.435, 9.625], [1.446, 6.481, 6.606], [7.26, 3.749, 6.549], [2.089, 0.254, 9.008], [6.801, 3.485, 2.641], [1.838, 3.947, 6.082], [7.882, 2.51, 8.807], [0.025, 6.916, 9.641], [8.064, 9.82, 5.23], [6.456, 1.217, 6.056], [8.965, 0.747, 7.205], [6.956, 6.827, 6.561], [3.322, 5.732, 4.891]], "Si": [[10.179, 4.194, 0.879], [7.339, 6.182, 5.141], [2.562, 5.367, 6.297], [10.193, 7.753, 8.381], [6.049, 6.901, 10.69], [8.609, 8.744, 4.192], [1.411, 2.238, 2.2], [5.023, 10.635, 3.41], [7.122, 3.836, 8.147], [3.058, 9.827, 9.701], [4.573, 5.783, 3.933], [0.73, 6.109, 2.46], [9.349, 1.995, 8.199]]}}, "structure_relaxed_by_dft": {"cubic_cell_side_angstrom": 10.703, "positions_angstrom": {"Al": [[3.903, 8.421, 4.865], [4.001, 4.245, 8.712], [8.068, 0.764, 5.64], [6.953, 3.88, 0.946], [3.642, 5.762, 1.043], [2.889, 1.39, 7.859], [2.567, 2.704, 5.148], [0.686, 8.619, 3.907], [7.555, 1.916, 2.911], [10.039, 10.597, 2.093], [8.176, 1.668, 10.644], [5.056, 8.1, 7.87], [5.374, 0.022, 6.621], [7.787, 6.746, 8.073]], "Mg": [[3.858, 9.35, 1.387], [2.158, 3.557, 10.477], [7.894, 9.984, 8.273], [8.093, 9.435, 0.62], [9.015, 3.578, 5.602], [5.608, 0.976, 9.755], [2.156, 8.21, 7.137], [10.432, 6.292, 5.541], [1.995, 0.189, 4.393], [5.925, 3.012, 5.333], [0.565, 0.18, 10.293], [4.572, 2.951, 2.62], [0.552, 8.039, 0.439], [6.318, 7.847, 2.515], [10.18, 4.994, 8.652]], "O": [[7.47, 7.471, 4.068], [6.051, 7.109, 9.026], [4.172, 3.033, 4.56], [2.796, 2.713, 1.483], [2.492, 1.209, 6.135], [0.657, 5.668, 3.97], [4.652, 7.399, 3.604], [4.099, 7.864, 6.446], [8.608, 8.247, 8.72], [3.511, 8.653, 8.654], [0.297, 4.1, 10.199], [4.409, 5.019, 2.487], [8.598, 1.077, 1.701], [9.613, 6.515, 7.387], [1.633, 2.056, 3.789], [7.097, 7.803, 0.715], [8.705, 5.382, 5.023], [3.453, 10.669, 2.967], [10.062, 9.642, 0.532], [0.734, 7.764, 2.391], [0.442, 8.879, 7.829], [8.476, 2.006, 4.46], [8.665, 9.32, 2.675], [9.952, 8.057, 4.757], [4.34, 10.41, 10.499], [9.963, 3.254, 7.405], [6.145, 9.453, 7.549], [0.748, 0.96, 1.427], [6.297, 5.354, 0.379], [0.248, 3.372, 2.029], [3.679, 5.323, 7.424], [4.854, 10.003, 4.976], [5.992, 5.339, 4.597], [2.848, 2.892, 8.743], [5.635, 9.584, 2.366], [0.286, 10.278, 3.574], [8.68, 3.557, 0.561], [6.457, 2.311, 0.299], [5.9, 1.272, 3.312], [5.613, 3.676, 8.596], [4.573, 7.278, 0.71], [4.544, 0.824, 7.936], [1.983, 5.802, 1.502], [7.467, 0.099, 9.996], [3.606, 4.856, 10.29], [2.181, 8.853, 4.844], [7.974, 5.099, 8.731], [10.086, 5.686, 1.533], [2.153, 9.186, 0.194], [9.877, 1.423, 9.617], [1.437, 6.483, 6.599], [7.265, 3.745, 6.541], [2.099, 0.249, 9.001], [6.801, 3.49, 2.642], [1.822, 3.941, 6.073], [7.878, 2.501, 8.798], [0.045, 6.899, 9.63], [8.03, 9.815, 5.203], [6.445, 1.228, 6.044], [8.954, 0.742, 7.193], [6.941, 6.819, 6.562], [3.295, 5.728, 4.867]], "Si": [[10.156, 4.189, 0.875], [7.316, 6.172, 5.138], [2.548, 5.363, 6.279], [10.184, 7.746, 8.377], [6.023, 6.876, 10.669], [8.582, 8.731, 4.176], [1.411, 2.233, 2.194], [5.018, 10.632, 3.41], [7.118, 3.831, 8.141], [3.071, 9.81, 9.696], [4.556, 5.765, 3.92], [0.712, 6.099, 2.467], [9.348, 1.987, 8.189]]}}, "run_times": ["melt and quench on the learned potential PET-MAD-S 1.6 (with VASP's single points, to correct its pressure), 6 runs (99 to 104 atoms): 6,436 to 7,149 s each on 4 vCPUs (AMD EPYC).", "r²SCAN+rVV10 relaxation in VASP, 6 runs (99 to 104 atoms): 206 to 388 s each on 16 vCPUs (AMD EPYC, Intel Xeon).", "r²SCAN response to a field in VASP, 4 runs (104 atoms): 504 to 1,086 s each on 16 vCPUs (AMD EPYC, Intel Xeon).", "r²SCAN+rVV10 force constants in VASP, 4 runs (104 atoms): 463 to 647 s each on 16 vCPUs (AMD EPYC, Intel Xeon).", "r²SCAN+rVV10 elastic constants in VASP, 6 runs (99 to 104 atoms): 542 to 766 s each on 16 vCPUs (AMD EPYC, Intel Xeon).", "HSE06 levels in VASP, 4 runs (104 atoms): 109 to 184 s each on 16 vCPUs (AMD EPYC, Intel Xeon).", "r²SCAN optical spectrum in VASP, 4 runs (104 atoms): 435 to 548 s each on 16 vCPUs (AMD EPYC, Intel Xeon)."]}